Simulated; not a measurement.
{"formula": "AuScSnS3", "space_group": "Pnma", "property": "dielectric response", "method": {"name": "r²SCAN perturbation theory, at 0 K", "program": "dft"}, "notes": ["In our tests on crystals that have gaps under 1.5 eV and no Pb or Bi, the electronic permittivity was up to 40% off.", "The indices and the reflectance, at normal incidence, hold well below the gap and above the vibrations, and the polarisability is by Clausius and Mossotti's relation. A single permittivity is a mean over directions, and the single index and the reflectance follow from the mean electronic permittivity. The principal indices are listed lowest first, and the birefringence is their spread.", "Tensors have x along a and y in the plane of a and b, and a Born tensor is that of the atom at its site's listed position, with a row for each direction of the field. An element's sites are numbered in the structure's order.", "The listed frequencies are harmonic, at Γ and transverse, with each degenerate set given once. Stability away from Γ wasn't calculated.", "The values leave out spin–orbit coupling."], "caution": "Some of these results are doubtful; see the notes after them.", "structure": {"cell": {"a": 9.774, "b": 3.814, "c": 14.372}, "sites": [["Au", "4c", 0.1848, 0.25, 0.145], ["Sc", "4c", 0.1549, 0.25, 0.4577], ["Sn", "4c", 0.0329, 0.25, 0.7997], ["S", "4c", 0.0055, 0.25, 0.606], ["S", "4c", 0.1716, 0.25, 0.9852], ["S", "4c", 0.2785, 0.25, 0.2929]], "relaxed_in": "r²SCAN", "starting_structure": "a calculated one from the Open Quantum Materials Database"}, "values": {"static_permittivity": 25.2, "electronic_permittivity": 11.3, "ionic_permittivity": 13.8, "refractive_index": 3.37, "principal_refractive_indices": [3.247, 3.409, 3.439], "birefringence": 0.192, "reflectance_below_the_gap": 0.294, "electronic_polarisability_Å3_per_formula_unit": 24.8, "static_permittivity_tensor": [[21.5, 0, 0], [0, 20.6, 0], [0, 0, 33.5]], "electronic_permittivity_tensor": [[11.8, 0, 0], [0, 10.5, 0], [0, 0, 11.6]], "born_charges_e": [{"site": "Au", "mean": 0.4, "tensor": [[0.22, 0, 0.69], [0, -0.32, 0], [0.16, 0, 1.29]]}, {"site": "Sc", "mean": 4.16, "tensor": [[4.43, 0, -0.99], [0, 4.44, 0], [-0.22, 0, 3.62]]}, {"site": "Sn", "mean": 3.77, "tensor": [[3.71, 0, 0.44], [0, 3.39, 0], [0.48, 0, 4.2]]}, {"site": "S1", "mean": -3.17, "tensor": [[-2.87, 0, 0.42], [0, -2.43, 0], [-0.04, 0, -4.22]]}, {"site": "S2", "mean": -2.37, "tensor": [[-1.91, 0, 0.08], [0, -2.26, 0], [0.11, 0, -2.93]]}, {"site": "S3", "mean": -2.78, "tensor": [[-3.58, 0, 0.19], [0, -2.82, 0], [0.04, 0, -1.96]]}], "infrared_active_frequencies_cm-1": [38, 48, 59, 64, 68, 77, 80, 84, 97, 111, 141, 142, 185, 206, 230, 231, 248, 259, 270, 276, 282, 284, 285, 345, 358, 369, 375], "permittivity_that_each_adds": [0.38, 0.71, 0.25, 3.18, 0.16, 0.03, 0.0, 1.08, 0.12, 0.44, 0.17, 0.03, 0.89, 0.18, 1.87, 1.62, 0.23, 0.47, 0.83, 0.07, 0.43, 0.09, 0.21, 0.36, 0.02, 0.0, 0.01], "other_optical_frequencies_cm-1": [33, 40, 44, 44, 46, 55, 56, 56, 60, 68, 68, 75, 81, 91, 96, 96, 100, 129, 131, 185, 187, 187, 187, 189, 205, 206, 208, 222, 228, 230, 232, 232, 253, 254, 276, 287, 308, 325, 345, 348, 369, 377], "highest_polar_longitudinal_frequency_cm-1": 376}, "ground_state": {"method": "r²SCAN", "program": "dft", "energy_above_hull_meV_per_atom": 31, "magnetic_order": "none"}, "notes_on_the_results": {"notes": ["The k-mesh may be coarse for the vibrations. It wasn't refined further, since a small error in their forces would change the static permittivity by under 4%.", "The least direct gap is only 1.27 eV in r²SCAN, whose gaps are usually too narrow, so the electronic permittivity and the figures that grow with it may be too large. In our tests r²SCAN's ε∞ was 7% above measurement in GaAs, but 29% in Cu₂O, whose band edge has d states.", "Of the 13.8 that the ions add to the mean permittivity, 3.18 comes from the vibration at 64 cm⁻¹ (kinetic energy 43% Au, 40% Sn and 12% S), 1.87 from that at 230 cm⁻¹ (53% S and 46% Sc) and 1.62 from that at 231 cm⁻¹ (85% S). The lowest vibration that adds 0.1 or more is at 38 cm⁻¹ (71% Sn and 17% Au), and adds 0.38. The polar vibrations' mean frequency, weighted by what each adds and taken over inverse squares, is 87 cm⁻¹.", "The lowest optical vibration's kinetic energy is 50% Au, 34% Sn and 11% S, and the highest one's 87% S and 12% Au.", "The structure's symmetry forbids piezoelectricity.", "The remaining notes are on the crystal's structure and ground state.", "In r²SCAN, a gap as narrow as this crystal's is often half the real one, or less."], "on_the_method": {"known_error": "In our tests against measurements, in r²SCAN, electronic permittivities over 5, in transition metals' compounds, were typically 16% too high (12 crystals), and static ones from 20 to 40 were 16% off (20, mostly measured at room temperature)."}}, "run_times": {"this_property": ["r²SCAN DFPT Γ-point phonons, permittivity and Born charges with their ground state (24 atoms, 48 k-points, further k-points of its own for the field's response): 5.0 min on 16 vCPUs (Intel Xeon)."]}}